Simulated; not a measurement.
{"formula": "Mg6Sb2N", "space_group": "Fm-3m", "property": "relaxed structure and formation energy", "method": {"name": "r²SCAN", "program": "dft", "known_error": "On compounds other than oxides and halides in our tests, it missed measured formation enthalpies by 0.06 eV per atom and volumes by 1.6% on average. Its competing phases and elements may have used any of our builds. Put on one zero, their energies agreed within 0.13 meV per atom in nine of ten, but about one magnetic run in fifty ended in another state."}, "notes": ["A learned potential took the relaxation's first steps, and DFT finished it. No distortion of lower symmetry was looked for, except any that an order of spins or orbitals brings, so the crystal may be unstable against one.", "The values with spin–orbit coupling rest on a further run, with no atom moved. All the others leave it out.", "The hull is built from a list of measured and predicted phases of these elements, in the same method. Most of those were relaxed by a learned potential and then loosely by DFT, which in a few left the potential's cell as it was.", "The states at the Fermi level are averaged over about 0.1 eV.", "The formation energy is relative to hcp Mg, rhombohedral Sb and N₂ molecules.", "Our list of phases has no other structure of this formula, so none was compared."], "values": {"formation_energy_eV_per_atom": -0.452, "energy_above_hull_meV_per_atom": 112, "cohesive_energy_eV_per_atom": 2.69, "band_gap_eV": 0.0, "states_at_fermi_level_per_eV_per_atom": 0.5, "unenhanced_sommerfeld_coefficient_mJ_per_K2_per_mol_of_atoms": 1.18, "density_g_per_cm3": 3.84, "volume_Å3_per_atom": 19.36, "magnetic_order": "none", "formation_energy_with_spin_orbit_eV_per_atom": -0.451, "band_gap_with_spin_orbit_eV": 0.0, "states_at_fermi_level_with_spin_orbit_per_eV_per_atom": 0.49, "dimensions_of_bonding": 3, "is_polar": false, "nearest_neighbours_Å": {"Mg–N": 2.16, "Mg–Sb": 3.14}, "neighbours": {"Mg": "1 N at 2.16 Å, 4 Mg at 3.05 Å and 4 Sb at 3.14 Å", "Sb": "12 Mg at 3.14 Å [cuboctahedron]", "N": "6 Mg at 2.16 Å [NMg₆ octahedron]"}, "lowest_mixture_of_other_formulas": [{"formula": "Mg3SbN", "space_group": "Pm-3m", "share_of_atoms": 0.556, "formation_energy_eV_per_atom": -0.757, "structure_is_from": "the Materials Project"}, {"formula": "Mg3Sb2", "space_group": "Ia-3", "share_of_atoms": 0.278, "formation_energy_eV_per_atom": -0.517, "structure_is_from": "the Materials Project"}, {"formula": "Mg", "share_of_atoms": 0.167}], "energy_above_that_mixture_meV_per_atom": 112}, "structure": {"cell": {"a": 8.866}, "sites": [["Mg", "24e", 0.2432, 0, 0], ["Sb", "8c", 0.25, 0.25, 0.25], ["N", "4a", 0, 0, 0]], "relaxed_in": "r²SCAN", "before_relaxation": {"source": "a calculated one from the Alexandria database", "space_group": "Fm-3m", "cell": {"a": 8.941}, "sites": [["Mg", "24e", 0.2439, 0, 0], ["Sb", "8c", 0.25, 0.25, 0.25], ["N", "4a", 0, 0, 0]]}}, "notes_on_the_results": {"notes": ["The Mg₃Sb₂ in the mixture lies 21 meV per atom below its usual form, which is in space group P-3m1 (COD 1539534).", "No moments survive from a start with parallel spins. The first, coarse run had moments, which died in the relaxation."]}, "run_times": {"relaxation_and_ground_state": ["The learned potential PET-MAD, first guess at the structure, which DFT may not use (9 atoms): 18 s on 4 vCPUs (AMD EPYC).", "r²SCAN single point, 4 runs (9 atoms): from 3 s (6×6×6 k-mesh, light settings) to 7 s (4×4×4 k-mesh, spin-polarised) on 4 vCPUs (AMD EPYC), summing to 18 s.", "r²SCAN relaxation, 2 runs (9 atoms, 6×6×6 k-mesh, spin-polarised, 4 steps): 8 to 15 s each on 16 vCPUs.", "r²SCAN single point with band energies (9 atoms, 7×7×7 k-mesh, bands at 68 k-points): 10 s on 4 vCPUs (AMD EPYC).", "r²SCAN single point with density of states (9 atoms, 5×5×5 k-mesh, 10×10×10 k-mesh for the density of states): 5 s on 4 vCPUs (AMD EPYC).", "r²SCAN+SOC single point with density of states (9 atoms, 5×5×5 k-mesh, 10×10×10 k-mesh for the density of states): 7 s on 16 vCPUs (Intel Xeon).", "Together these used 11 vCPU-minutes."]}}